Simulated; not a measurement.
{"formula": "V3InSb5", "space_group": "P6/mmm", "property": "magnetic moments under pressure", "method": {"name": "r²SCAN+rVV10, from cells of slightly less and more volume with the shape and atoms relaxed, at 0 K", "program": "dft", "known_error": "In our tests of r²SCAN on three strongly magnetic metals, the net moment's fall with pressure was within 12% of the measured one in two of them, but three times too small in YFe₂, and in 29 crystals whose d ln m/d ln V was 1 or more, another meta-GGA found no magnetic order in half, and typically differed by a factor of two in the rest."}, "notes": ["The values leave out spin–orbit coupling.", "The remaining notes are on the crystal's structure and ground state.", "A non-collinear magnetic order, of which none was calculated, may be lower.", "r²SCAN+rVV10 can give a metal moments that are too large, or that the real one lacks, and can choose the wrong order."], "caution": "Some of these results are doubtful; see the notes after them.", "values": {"log_moment_slope_with_log_volume": 1.75, "hydrostatic_bulk_modulus_GPa": 38.7}, "structure": {"cell": {"a": 5.415, "c": 8.583}, "sites": [["V", "3f", 0.5, 0, 0], ["In", "1b", 0, 0, 0.5], ["Sb", "1a", 0, 0, 0], ["Sb", "4h", "1/3", "2/3", 0.2686]], "relaxed_in": "r²SCAN+rVV10", "starting_structure": "a calculated one from the Open Quantum Materials Database"}, "ground_state": {"method": "r²SCAN+rVV10", "program": "dft", "energy_above_hull_meV_per_atom": 153, "magnetic_order": "ferrimagnetic", "kind_of_order_is_decided_in_this_method": false}, "notes_on_the_results": {"notes": ["With 2% less and more volume (steps of 0.02 in ln V), and the shape and atoms relaxed, in the same magnetic order, the pressure changes by +0.84 and −0.71 GPa, which is a bulk modulus of 38.7 GPa. Each 1% of volume changes a by 0.17% and c by 0.66%.", "The integral of the spin density's size, which is 0.38 μB per atom, changes by −3.62% when squeezed and by +3.39% when stretched, so d ln m/d ln V is 1.75. The net moment changes by −0.004 and +0.004 μB per formula unit.", "In this method a strain lowers the structure's energy, so it is mechanically unstable, and these results are for it with its symmetry kept.", "The remaining notes are on the crystal's structure and ground state.", "The magnetic order is undecided, since most of the net moment is that of V spins, alone or in chains or layers, on which the other spins' couplings largely cancel, and no order was obtained that differs only in that these alternate.", "In its magnetic order, a distortion strains the crystal by up to 0.4% and shifts atoms by up to 0.01 Å, which is averaged out in the structure that is given."]}, "run_times": {"this_property": ["r²SCAN+rVV10 relaxation in a fixed cell, 6 runs (9 atoms, 500 k-points, spin-polarised): from 25 s to 76 s (both of those: 3 steps) on 16 vCPUs, summing to 4.5 min."]}}